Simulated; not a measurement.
{"step": "Al(CH3)Br2* → AlBr2* + CH3*", "face": "W(110)", "about": "Part of a network of reactions for the thermal atomic layer deposition of W on itself. The slab was cut from the crystal at rev-vdW-DF2's lattice (a = 3.172 Å), and is 6.7 Å thick, with its lowest 50% of atoms held. In rev-vdW-DF2's tests of this slab with Cl, CO and an adatom, a finer k-mesh than the energies' moved an energy of adsorption by up to 0.04 eV (2.1%), a wider cell (where the site was the same) by 0.010 eV (0.5%), and more held layers by 0.02 eV (0.8%), where the percentages are of those energies' mean size.", "method": "Plane-wave PAW DFT in our DFT code. rev-vdW-DF2 made the structures and vibrations, from starts that learned potentials proposed, and r²SCAN+rVV10, optB88-vdW and RPBE are single points on those structures. optB88-vdW is close kin to rev-vdW-DF2, so their agreement shows little, and RPBE has no dispersion, so it binds large fragments too weakly. A star marks what is adsorbed. Each fragment is alone in its cell on a clean face, where a film that grows is crowded and rough. Energies are electronic, with no zero-point energy unless they say so. The slab is W64, with its lowest 32 atoms held, in a cell of 1.14 nm² by 27.5 Å, with a dipole correction. Its k-mesh is 3×3 for structures and 3×3 for energies, which are extrapolated from a Gaussian smearing of 0.2 eV. Each energy had a search for lower electronic states. rev-vdW-DF2's also tested for a magnet, and the other methods have spin only where it found one. Wavenumbers are with the slab held still, so by the reduced mass the stretch of a bond to one of its atoms is too low, by up to about half where that atom is much the lighter. Reactants and products are each at their lowest found, and apart, from runs that aren't among those timed here. Free molecules and solids were relaxed in rev-vdW-DF2 too, in cells and meshes of their own, and each method has one cutoff for them and the slab. Atoms count as bonded within 1.22 times the sum of their covalent radii plus 0.1 Å, and hollows of different stacking aren't told apart.", "search": "The learned potential PET-MAD began 36 scans and 80 guesses with the bonds half made, and refined the lowest. Another learned potential climbed from 32 copies of the lowest tops. DFT tried 4 of the lowest paths, and a lower one may exist. Moves between sites and conformers are taken to be faster than the step. One calculator jumped between all these structures, which is the likely cause of any warning on its trajectory's energy.", "known_errors": ["Against 15 barriers of small molecules on Ru, Rh, Ir and NiAl, derived from measurements (three are those of functionals that match molecular beams, one of them RPBE), the mean absolute error was 0.41 eV (46% of the mean size) in rev-vdW-DF2, 0.50 (55%) in r²SCAN+rVV10, 0.35 (39%) in optB88-vdW and 0.16 (18%) in RPBE. On average rev-vdW-DF2 put the 7 from the gas 0.56 eV (77%) too low, the 5 splittings on the surface 0.29 eV (31%) too low and the 3 recombinations 0.28 eV (22%) too high. In rev-vdW-DF2, 29 differences between them of over 0.2 eV (0.87 on average) were 58% off, and 86% had the right sign. So rev-vdW-DF2 missed our pass mark (0.2 eV and 25%, with differences under 50% off and 85% right in sign). RPBE met it. Trends between faces are barely tested. No measured case had a halogen, a precursor or a large ligand, or was on Mo or a silicide.", "In all 26 whole reactions that were checked against tabulated enthalpies (of metal halides, carbonyls and RuO₄), all four methods put the way from the gaseous precursor to the film too far uphill, by a mean 1.6 to 1.9 eV a molecule (47% to 57% of the mean size). Their spread doesn't show this error, and how it's shared among the steps is unknown.", "A random 162 steps were searched again on PET-MAD alone, about three times as hard and from another seed. In rev-vdW-DF2 its top was over 0.1 eV lower (about 14% of a typical barrier) in 24, and that much higher in 11. Only 10 of the lower ones were converged saddles that lead to the products, and those were at most 0.5 eV lower.", "As a test of the program alone, VASP made r²SCAN+rVV10 single points on the same structures for 1099 steps of smaller fragments without spin. Its barriers differed from our DFT code's by a mean 0.004 eV (0.6% of their mean size), and by at most 0.03."], "outcome": "On the lowest proposed path DFT couldn't converge this step's saddle, so the barrier is only an estimate, which may be too high or too low. The top is no stationary point: DFT relaxed it with its reacting coordinates held where PET-MAD's path was highest, and with springs on any other bond within the adsorbate that was about to part. ", "in_rev-vdW-DF2": {"apart": {"AlBr2*": "Al to 3 W; Br to 3 W", "CH3*": "C to 3 W"}, "at_the_top": {"bonds_to_the_slab_Å": {"Br2–W(s)": [2.84], "Br3–W(s)": [2.85]}, "own_bonds_Å": {"Al1–Br2": 2.3, "Al1–Br3": 2.3, "Al1–C4": 1.94, "C4–H5": 1.1, "C4–H6": 1.1, "C4–H7": 1.1}, "bader_charge_e": -0.02, "bader_charges_e": {"Al1": 2.15, "Br2": -0.76, "Br3": -0.76, "C4": -0.74, "H5": 0.03, "H6": 0.02, "H7": 0.03}, "work_function_eV": {"clean": 5.02, "with_it": 3.72}, "d_band_centre_of_the_bonded_atoms_when_clean_eV": 0.0, "largest_move_of_a_slab_atom_Å": 0.06, "wavenumbers_cm-1": "38i 25 27 33 44 63 67 102 117 125 253 401 640 655 681 1182 1396 1396 2944 3021 3038", "structure_Å": "Al1 0.00 0.00 4.03; Br2 0.89 1.78 2.87; Br3 -1.37 -1.45 2.88; C4 0.24 -0.18 5.95; H5 0.81 0.67 6.36; H6 -0.74 -0.22 6.44; H7 0.77 -1.11 6.20; W(s) 0.74 1.41 0.06; W(s) -1.11 -1.19 0.06"}}, "notes": ["Al(CH3)Br2* has no energy, as it relaxed to Al(CH3)* + 2 Br*.", "No barrier was sought between the gas and its adsorbed state."], "doubts": ["Some of these results are doubtful; see the notes after them."], "notes_on_the_results": {"doubts": ["AlBr2* is 0.36 eV higher in rev-vdW-DF2 in the lowest pose found with no bond past the usual limit."]}, "run_times": ["a search for a fragment's poses with the learned potential PET-MAD (71 atoms): 471 s on 16 vCPUs (AMD EPYC).", "a search for a step's saddles with the learned potential PET-MAD (71 atoms): 2,601 s on 16 vCPUs (AMD EPYC).", "rev-vdW-DF2 search for a saddle and its ends in our DFT code, with the learned potential PET-MAD choosing the steps (71 atoms): 3,302 s on 16 vCPUs (AMD EPYC).", "rev-vdW-DF2 relaxation of a slab in our DFT code (64 atoms): 78 s on 16 vCPUs (Intel Xeon).", "rev-vdW-DF2 single point on a slab in our DFT code, with a search for lower electronic states, 3 runs (64 to 71 atoms): 57 to 371 s each on 16 vCPUs (AMD EPYC, Intel Xeon).", "r²SCAN+rVV10 single point on a slab in our DFT code, with a search for lower electronic states, 2 runs (64 to 71 atoms): 232 to 370 s each on 16 vCPUs (Intel Xeon).", "optB88-vdW single point on a slab in our DFT code, with a search for lower electronic states, 2 runs (64 to 71 atoms): 48 to 193 s each on 16 vCPUs (AMD EPYC, Intel Xeon).", "RPBE single point on a slab in our DFT code, with a search for lower electronic states, 2 runs (64 to 71 atoms): 58 to 66 s each on 16 vCPUs (AMD EPYC, Intel Xeon).", "searches for saddles and their ends with a learned potential, and not DFT (71 atoms): 29 s on one shared H100.", "rev-vdW-DF2 force constants of an adsorbate by finite differences in our DFT code, 2 runs (71 atoms): 632 to 695 s each on 16 vCPUs (AMD EPYC, Intel Xeon)."]}